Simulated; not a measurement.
{"title": "F• breaking the Si–Ge back bond of (*Ge)₂(*GeF)SiF, from the Si side, on Si₀.₅Ge₀.₅(100)-(2×1), with one F on each dimer atom, at site 4", "sort": "a radical's attack on a back bond", "process": "chemical etching, by neutral molecules or atoms in a vacuum, with no ions, light or solvent", "equation": "(*Ge)₂(*GeF)SiF + F(g) → (*Ge)(*GeF)SiF₂ + *Ge•", "notation": "A star marks an atom that is bound to the rest of the solid, a dot a dangling bond, and (g) one molecule or atom in the gas.", "surface": "Si₀.₅Ge₀.₅(100)-(2×1), with one F on each dimer atom. It was made from the H-ended face, with F in place of each H.", "molecules": ["F, fluorine atom"], "series": [{"series": "A radical breaks one of a surface atom's bonds (the surface: Si₀.₅Ge₀.₅(100)-(2×1), with one F on each dimer atom; the site: 4; the bond: to *Ge (a back bond); the atom's end groups: F; the atom's bonds to the solid: 3; the atom that the radical attacks: the reacting one)", "what_changes": "the etchant", "here": "F"}, {"series": "A radical breaks one of a surface atom's bonds (the etchant: F; the surface: Si₀.₅Ge₀.₅(100)-(2×1), with one F on each dimer atom; the site: 4; the atom's end groups: F; the atom's bonds to the solid: 3; the atom that the radical attacks: the reacting one; the kind of bond: one to the solid)", "what_changes": "the bond", "here": "to *Ge (a back bond)"}, {"series": "A radical breaks one of a surface atom's bonds (the etchant: F; the atom's end groups: F; the atom's bonds to the solid: 3; the atom that the radical attacks: the reacting one; the kind of bond: one to the solid)", "what_changes": "the surface and its site, and where an atom has unlike bonds the one that breaks", "here": "Si₀.₅Ge₀.₅(100)-(2×1), with one F on each dimer atom; site 4; (*Ge)₂(*GeF)SiF; bond to *Ge (a back bond)"}, {"series": "A radical breaks one of a surface atom's bonds (the etchant: F; the surface: Si₀.₅Ge₀.₅(100)-(2×1), with one F on each dimer atom; the site: 4; the atom's end groups at first: F; the atom that the radical attacks: the reacting one; the kind of bond: one to the solid; the earlier steps' gas: F₂)", "what_changes": "the number of earlier steps on that atom, and where an atom has unlike bonds the one that breaks", "here": "0, (*Ge)₂(*GeF)SiF, bond to *Ge (a back bond)"}, {"series": "A radical breaks one of a surface atom's bonds (the etchant: X; the surface: Si₀.₅Ge₀.₅(100)-(2×1), with one X on each dimer atom; the site: atom 53, (*Ge)₂(*GeX)SiX; the bond: to *Ge (a back bond); the atom's end groups: X; the atom's bonds to the solid: 3; the atom that the radical attacks: the reacting one)", "what_changes": "the halogen X", "here": "F"}], "method": {"slab": "The slab was cut from the bulk crystal, with 7 atomic layers and an H-capped back. The lowest 2 layers and their H are held. For this record DFT relaxed all but the 32 held atoms of the slab's 80 (Ge₂₈Si₂₈H₁₆F₈), in a periodic cell of 11.07 by 11.07 Å at 90° (1.22 nm²) that is 25 Å high.", "dft": "Plane-wave PAW DFT, with a cutoff of 570 eV (around which the plane waves fade out), a 2×2 mesh of k-points shifted from Γ by 0.5 and 0.5 of a step, Gaussian smearing of 0.01 eV and a dipole correction. Each gas is one molecule in a box, at the same cutoff. Structures were converged on r²SCAN+rVV10's own forces, to 0.03 eV/Å unless a doubt says otherwise, by our optimiser, in which a learned potential only chooses the next point. Each energy is then a single point with a search for lower electronic states, magnetic ones included. The values in HSE06-D3(BJ), rev-vdW-DF2 and RPBE are such single points on r²SCAN+rVV10's structures, and not those methods' own minima or saddles. RPBE has no dispersion term, so can put a state that dispersion binds, as it does a large adsorbed molecule, far too high. The values on a finer k-mesh are single points on the same structures.", "search": "Paths were searched with the potential PET-MAD (PET-MAD-S 1.6, learned from r²SCAN without spin), with D3(BJ) added. From 2 choices of reacting atoms it relaxed 99 poses with the bonds half made, tried to climb from 10 of them to saddles, and drove the bonds from 26 other starts, and found 21 paths, repeats included. The lowest paths, if any, were then tried in DFT. A lower path, or another reaction altogether, may exist. Any barrier between the gas and the path's start wasn't searched for in DFT. Beside those counts, a second search from 24 new starts, with another learned potential, offered DFT one further path. Paths that begin after some other reaction were refused. That was so for 5 of the first search's tries, so another reaction may come first. The lowest product was also sought by a second search, from new starts. Products with no other broken bond were also sought from every side of the bond. The searches for paths gave DFT none of this step. In a further try DFT led the etchant to the bond along 5 open lines, which PET-MAD had helped to choose. On a line, one of the etchant's atoms was held near points 0.2 Å apart while the rest relaxed roughly, and was then let go. Saddles were sought freely from the humps of any line that ended as asked. Of 5 starts, 4 gave the step's new bonds with no other change, and 1 took the etchant to another atom or bond. The path that is given came from that try.", "zero_point_terms": "They are harmonic, from the vibrations of 9 atoms at and around the reacting bonds, with all the others held.", "warnings": "The optimiser's points go through the program's interface for dynamics, which can warn of a trajectory's energy whenever the search jumps to an unrelated structure. A real change of electronic state at a given structure shows against its single point, and is then listed as a doubt."}, "known_errors": ["For five abstractions of H from silanes and germane by H or Br atoms in the gas, whose measured activation energies are 0.03 to 0.22 eV, r²SCAN+rVV10 and HSE06-D3(BJ) gave no barrier, and CCSD(T) on r²SCAN+rVV10's paths was 67% too low, so all missed our mark. The highest step of one atom's removal didn't predict the measured activation energies of eight whole etches of Si and SiO₂, and missed our mark. Three of those, all by halogens or their atoms, had a stage for which no path to a stable product was found, and the other five were off by 0.8 eV on average (about 80%).", "In a random 44 steps with a whole barrier, a harder search from another seed moved that by a mean 0.04 eV (3%), and lowered no highest saddle by over 0.05 eV, but in two it found only a barrier 0.3 or 0.5 eV (5 or 48%) higher. Of eight with a partial or stray path, it lowered one by 1.05 eV (75% of those barriers' mean). Of 11 with no barrier, it gave a saddle in one. ", "Energies are electronic ones, extrapolated to no smearing, with no zero-point, thermal or entropy terms and no spin–orbit coupling. They hold for this slab and coverage, and the slab's size wasn't varied for this case."], "doubts": ["Semilocal DFT spreads an unpaired electron too widely, which usually lowers a radical's barriers, and can remove them.", "The alloy is one random arrangement, with each layer half Ge and every dimer Si–Ge, whereas Ge gathers at a real face.", "Some of these results are doubtful; see the notes after them."], "reacting_bonds": {"mechanism_searched": "The radical binds to the reacting Si atom, and the bond parts. An attack on the bond's other atom is another step.", "site_and_mechanism": "directly", "bonds_to_form": ["Si53–F81"], "bonds_to_break": ["Si53–Ge45"]}, "outcome": "No barrier was found along this path. DFT followed it to the reacted state. It starts 0.11 eV below the reactants apart, with the gas's nearest atom 3.1 Å from one of the surface's. The etchant was led in along one line, and was let go 2.2 Å from the atom at which it was aimed. From any point to a later one the energy rose by no more than 0.01 eV. A free etchant may well be drawn to another atom first.", "values": [{"quantity": "barrier from the path's start to its end", "definition": "No saddle was found, in r²SCAN+rVV10. The other methods didn't test that.", "eV": {"r²SCAN+rVV10": 0.0}}, {"quantity": "reaction energy", "definition": "The energy of the path's end less that of the reactants apart. It's negative where the step releases energy. The product is the minimum in which this path ends, and may not be the lowest.", "eV": {"r²SCAN+rVV10": -3.95, "HSE06-D3(BJ)": -3.56, "rev-vdW-DF2": -4.26, "RPBE": -3.76, "r²SCAN+rVV10 on a finer k-mesh": -3.92}, "agreement": "The slab's 3 methods with dispersion agree on the sign, and span 0.70 eV, or 18% of r²SCAN+rVV10's value. RPBE, without dispersion, has the same sign as r²SCAN+rVV10.", "zero_point_term_to_add_eV": {"r²SCAN+rVV10": 0.05}}], "notes": ["A separate search over sites and conformers found no product of this equation alone that lies more than 0.05 eV below this path's.", "In r²SCAN+rVV10 on a finer k-mesh the atoms' moments differ much from r²SCAN+rVV10's in the path's end."], "states": {"about": "All of these are r²SCAN+rVV10's, unless a key names another method. An atom's number is its place in the cell, and a bonded neighbour is any atom within about 1.3 times the sum of the covalent radii, which at a saddle can be a mere contact. Energies count from the surface before the step, with any arriving gas far away. Bader's charges are left out where their basins were doubtful, and on a slab with covalent bonds between like atoms, where their signs can mislead. Löwdin's are on another scale, and are too positive by the electrons that their orbitals miss, as their mean shows. Atoms' moments are Hirshfeld's. A slab's gap and edges are those of the whole thin slab at its k-points, surface states and underside included, so they aren't the material's own. Those points omit Γ, so they can overstate even the slab's gap, and serve only to compare states. The dipole is the whole cell's, and is positive where its positive end is on top.", "in_order": [{"state": "the surface before the step", "is": "a minimum", "lengths_Å": {"Si53–Ge45": 2.39}, "bonded_neighbours_Å": {"Ge45": "Si53 2.39, Si37 2.41, Si40 2.43, Ge52 2.45", "Si53": "F77 1.59, Ge46 2.38, Ge45 2.39, Ge50 2.46"}, "loewdin_charges_e": {"Ge45": -0.13, "Si53": 0.78, "mean of all atoms": 0.04}, "gap_eV": {"r²SCAN+rVV10": 1.4, "HSE06-D3(BJ)": 1.82}, "band_edges_from_the_vacuum_eV": {"r²SCAN+rVV10": {"highest_filled": -7.02, "lowest_empty": -5.61}, "HSE06-D3(BJ)": {"highest_filled": -7.36, "lowest_empty": -5.54}}, "dipole_e_Å": -1.38}, {"state": "the arriving gas", "is": "an atom of F", "bonded_neighbours_Å": {"F81": "none"}, "loewdin_charges_e": {"F81": 0.0, "mean of all atoms": 0.0}, "moments_muB": {"molecule": 1.0, "F81": 1.0}}, {"state": "the path's start", "is": "no minimum, but the outer end of the line along which the etchant was led", "energy_eV": -0.11, "lengths_Å": {"Si53–F81": 4.61, "Si53–Ge45": 2.39}}, {"state": "the path's end", "is": "a minimum", "energy_eV": -3.95, "lengths_Å": {"Si53–F81": 1.58, "Si53–Ge45": 3.11}, "bonded_neighbours_Å": {"Ge45": "Si37 2.40, Si40 2.42, Ge52 2.46", "Si53": "F81 1.58, F77 1.60, Ge50 2.44, Ge46 2.44", "F81": "Si53 1.58"}, "loewdin_charges_e": {"Ge45": -0.11, "Si53": 1.23, "F81": -0.44, "mean of all atoms": 0.04}, "gap_eV": {"r²SCAN+rVV10": 0.0, "HSE06-D3(BJ)": 0.0}, "dipole_e_Å": -1.41}]}, "structures": {"about": "Positions in Å of the reacting groups and the atoms that hold them, with the vacuum along +z. The minima and saddles are r²SCAN+rVV10's. The slab is periodic in its plane, so two bonded atoms may be printed a cell apart.", "the path's start": "Si37 8.28 5.54 12.38; Si40 11.10 2.77 12.56; Ge45 9.66 4.22 13.86; Ge46 12.37 6.95 13.94; Ge50 8.81 7.78 15.08; Ge52 7.77 3.33 15.12; Si53 10.54 6.03 15.15; F77 10.88 5.63 16.64; F81 11.59 3.64 18.95", "the path's end": "Si37 8.31 5.53 12.38; Si40 11.10 2.77 12.56; Ge45 9.76 4.31 13.87; Ge46 12.30 6.89 14.00; Ge50 8.68 7.88 15.13; Ge52 7.84 3.39 15.12; Si53 10.65 6.61 15.77; F77 11.21 7.69 16.82; F81 10.57 5.30 16.66"}, "notes_on_the_results": {"doubts": ["In the path's end the total moment doesn't fit the number of electrons, since levels are partly filled over the k-points. That is no true spin state of one reacting site."]}, "run_times": ["r²SCAN+rVV10 relaxation, with the learned potential PET-MAD choosing the steps, 6 runs (80 to 81 atoms): 42 to 1,834 s each on 16 vCPUs (AMD EPYC, Intel Xeon).", "r²SCAN+rVV10 single point, with a search for lower electronic states, 11 runs (80 to 81 atoms): 64 to 1,501 s each on 16 vCPUs (AMD EPYC, AMD EPYC 9755, Intel Xeon, Intel Xeon 6975P-C).", "search for the step's paths with the learned potential PET-MAD and D3(BJ), 2 runs (81 atoms): 1,312 to 2,571 s each on 16 vCPUs (AMD EPYC, Intel Xeon).", "starts for a second search with the learned potential PET-MAD and D3(BJ), 2 runs (81 atoms): 74 to 108 s each on 8 vCPUs (AMD EPYC, Intel Xeon).", "searches for saddles and their ends with a learned potential, and not DFT, 2 runs (81 atoms): 43 to 71 s each on one shared H100.", "single points on a second search's paths with the learned potential PET-MAD and D3(BJ), 2 runs (81 atoms): 48 to 51 s each on 4 vCPUs (AMD EPYC, Intel Xeon).", "r²SCAN+rVV10 relaxation of a molecule in the DFT code, with the learned potential PET-MAD choosing the steps (1 atoms): 19 s on 8 vCPUs (AMD EPYC).", "r²SCAN+rVV10 single point of a molecule in the DFT code, with a search for lower electronic states, 2 runs (1 atoms): 22 to 42 s each on 8 vCPUs (AMD EPYC).", "r²SCAN+rVV10 search for saddles and their ends in the DFT code, with the learned potential PET-MAD choosing the steps, 3 runs (81 atoms): 1,304 to 12,021 s each on 16 vCPUs (AMD EPYC).", "search for the lowest product with the learned potential PET-MAD and D3(BJ), 2 runs (81 atoms): 154 to 189 s each on 16 vCPUs (AMD EPYC).", "rev-vdW-DF2 single point of a molecule in the DFT code, with a search for lower electronic states (1 atoms): 17 s on 8 vCPUs (AMD EPYC).", "RPBE single point of a molecule in the DFT code, with a search for lower electronic states (1 atoms): 8 s on 8 vCPUs (AMD EPYC).", "HSE06-D3(BJ) single point of a molecule in the DFT code, with a search for lower electronic states (1 atoms): 10 s on 8 vCPUs (AMD EPYC).", "rev-vdW-DF2 single point, with a search for lower electronic states, 4 runs (80 to 81 atoms): 61 to 312 s each on 16 vCPUs (AMD EPYC, Intel Xeon, Intel Xeon 6975P-C).", "RPBE single point, with a search for lower electronic states, 4 runs (80 to 81 atoms): 67 to 203 s each on 16 vCPUs (AMD EPYC, AMD EPYC 9755, Intel Xeon).", "HSE06-D3(BJ) single point, with a search for lower electronic states (80 atoms): 24 s on one H200.", "HSE06-D3(BJ) single point, with a search for lower electronic states, 3 runs (81 atoms): 19 to 26 s each on one H100.", "r²SCAN+rVV10 single point, with a search for lower electronic states, 3 runs (81 atoms): 179 to 507 s each on 32 vCPUs (AMD EPYC, Intel Xeon).", "r²SCAN+rVV10 force constants by finite differences in the DFT code, 6 runs (80 to 81 atoms): 299 to 1,953 s each on 16 vCPUs (AMD EPYC, AMD EPYC 9755, Intel Xeon, Intel Xeon 6975P-C).", "r²SCAN+rVV10 force constants by finite differences in the DFT code (1 atoms): 24 s on 8 vCPUs (AMD EPYC).", "search for open lines to the bond with the learned potential PET-MAD and D3(BJ) (81 atoms): 708 s on 16 vCPUs (AMD EPYC).", "r²SCAN+rVV10 search for a direct attack in the DFT code, with the learned potential PET-MAD choosing the steps, 5 runs (81 atoms): 2,821 to 7,717 s each on 16 vCPUs (AMD EPYC, Intel Xeon).", "first guesses at the step's saddles with the learned potential PET-MAD and D3(BJ) (81 atoms): 142 s on 16 vCPUs (AMD EPYC).", "relaxations with a learned potential, and not DFT (81 atoms): 18 s on one shared H100.", "checks of the proposed structures with the learned potential PET-MAD and D3(BJ) (81 atoms): 15 s on 8 vCPUs (AMD EPYC).", "search for an intact product with the learned potential PET-MAD and D3(BJ) (81 atoms): 355 s on 16 vCPUs (AMD EPYC)."]}